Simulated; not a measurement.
{"series": "Core levels after adsorption of MeNH2 on the close-packed faces of bare metals", "what_changes": "the metal", "about": "These values are gathered from the members' own records, and the series may have further members that aren't given here. A pair of members is compared in the methods that have both. The methods disagree on it if two put it in opposite orders, each by more than any stated margin, and it's otherwise too close to tell if one is within that margin. Signs are counted likewise. A percentage is null where the mean size is within the margin. Agreement between methods doesn't show that they're right.", "quantities": [{"quantity": "N 1s binding energy from the Fermi level, in eV", "methods_and_checks": ["Plane-wave PAW DFT in VASP 6.6.1, as the difference of total energies with and without a core hole, corrected on a surface for the hole's periodic images. Each functional takes the same structure, which r²SCAN+rVV10 in our DFT code relaxed, mostly from a learned potential's proposal. Each element's binding energies are tied to one measured line, so the functionals' agreement on their size shows little, and it's their changes between members that test them. The runs have a frozen core, and on our test molecules r²SCAN's 2p shifts of Al, Si, P and S were on average 6 to 7% larger than all-electron PySCF's, by up to 0.6 eV, and some metals' were off by as large a share or more. A small shift whose initial- and final-state parts nearly cancel can be off by a larger one. A member with unlike atoms of an element gives the sort that its note names. Unless the quantity names an element, that atom can be of another element from one member to the next, as the one that binds comes first. Outside metals each face has its own zero, its vacuum level, so a change of binding energy between faces includes that of their potentials, and spectra wouldn't show it as it stands. Members can differ in their site and coverage, and their own records have the known errors."], "members": [{"member": "bare Cu(111)", "note": "1s of N in MeNH2, bonded to 2 H and C, and to Cu of the surface; its sort is unchecked against measurements", "r²SCAN": 399.88, "RPBE": 399.89, "PBEsol": 399.85}, {"member": "bare Mo(110)", "note": "1s of N in MeNH2, bonded to 2 H and C, and to Mo of the surface; its sort is unchecked against measurements", "r²SCAN": 400.02, "RPBE": 400.01, "PBEsol": 400.0}, {"member": "bare Ru(0001)", "note": "1s of N in MeNH2, bonded to 2 H and C, and to Ru of the surface; its sort is unchecked against measurements", "r²SCAN": 399.83, "RPBE": 399.83, "PBEsol": 399.81}, {"member": "bare Rh(111)", "note": "1s of N in MeNH2, bonded to 2 H and C, and to Rh of the surface; its sort is unchecked against measurements", "r²SCAN": 399.9, "RPBE": 399.9, "PBEsol": 399.86}, {"member": "bare Ir(111)", "note": "1s of N in MeNH2, bonded to 2 H and C, and to Ir of the surface; its sort is unchecked against measurements", "r²SCAN": 399.94, "RPBE": 399.98, "PBEsol": 399.96}], "agreement": {"margin": 0.1, "all methods": {"on_each_member's_sign": {"agree": 5, "disagree": 0}, "on_each_pair's_order": {"agree": 4, "disagree": 0, "too_close_to_tell": 6}}, "RPBE against r²SCAN": {"on_each_member's_sign": {"agree": 5, "disagree": 0}, "on_each_pair's_order": {"agree": 4, "disagree": 0, "too_close_to_tell": 6}, "mean_difference": 0.008, "mean_absolute_difference_as_percent_of_the_mean_size": 0.0, "mean_absolute_difference_in_changes_between_members_as_percent_of_their_mean_size": null}, "PBEsol against r²SCAN": {"on_each_member's_sign": {"agree": 5, "disagree": 0}, "on_each_pair's_order": {"agree": 4, "disagree": 0, "too_close_to_tell": 6}, "mean_difference": -0.018, "mean_absolute_difference_as_percent_of_the_mean_size": 0.0, "mean_absolute_difference_in_changes_between_members_as_percent_of_their_mean_size": null}}}, {"quantity": "shift from free MeNH2's N bonded to 2 H and C, in eV", "methods_and_checks": ["Plane-wave PAW DFT in VASP 6.6.1, as the difference of total energies with and without a core hole, corrected on a surface for the hole's periodic images. Each functional takes the same structure, which r²SCAN+rVV10 in our DFT code relaxed, mostly from a learned potential's proposal. Each element's binding energies are tied to one measured line, so the functionals' agreement on their size shows little, and it's their changes between members that test them. The runs have a frozen core, and on our test molecules r²SCAN's 2p shifts of Al, Si, P and S were on average 6 to 7% larger than all-electron PySCF's, by up to 0.6 eV, and some metals' were off by as large a share or more. A small shift whose initial- and final-state parts nearly cancel can be off by a larger one. A member with unlike atoms of an element gives the sort that its note names. Unless the quantity names an element, that atom can be of another element from one member to the next, as the one that binds comes first. Outside metals each face has its own zero, its vacuum level, so a change of binding energy between faces includes that of their potentials, and spectra wouldn't show it as it stands. Members can differ in their site and coverage, and their own records have the known errors."], "members": [{"member": "bare Cu(111)", "note": "1s of N in MeNH2, bonded to 2 H and C, and to Cu of the surface; counted from free MeNH2's N bonded to 2 H and C; its sort is unchecked against measurements", "r²SCAN": -0.37, "RPBE": -0.58, "PBEsol": -0.37}, {"member": "bare Mo(110)", "note": "1s of N in MeNH2, bonded to 2 H and C, and to Mo of the surface; counted from free MeNH2's N bonded to 2 H and C; its sort is unchecked against measurements", "r²SCAN": -0.44, "RPBE": -0.62, "PBEsol": -0.41}, {"member": "bare Ru(0001)", "note": "1s of N in MeNH2, bonded to 2 H and C, and to Ru of the surface; counted from free MeNH2's N bonded to 2 H and C; its sort is unchecked against measurements", "r²SCAN": -0.22, "RPBE": -0.38, "PBEsol": -0.16}, {"member": "bare Rh(111)", "note": "1s of N in MeNH2, bonded to 2 H and C, and to Rh of the surface; counted from free MeNH2's N bonded to 2 H and C; its sort is unchecked against measurements", "r²SCAN": -0.06, "RPBE": -0.21, "PBEsol": 0.0}, {"member": "bare Ir(111)", "note": "1s of N in MeNH2, bonded to 2 H and C, and to Ir of the surface; counted from free MeNH2's N bonded to 2 H and C; its sort is unchecked against measurements", "r²SCAN": 0.41, "RPBE": 0.25, "PBEsol": 0.45}], "agreement": {"margin": 0.1, "all methods": {"on_each_member's_sign": {"agree": 4, "disagree": 0, "too_close_to_tell": 1}, "on_each_pair's_order": {"agree": 9, "disagree": 0, "too_close_to_tell": 1}}, "RPBE against r²SCAN": {"on_each_member's_sign": {"agree": 4, "disagree": 0, "too_close_to_tell": 1}, "on_each_pair's_order": {"agree": 9, "disagree": 0, "too_close_to_tell": 1}, "mean_difference": -0.172, "mean_absolute_difference_as_percent_of_the_mean_size": 57.3, "mean_absolute_difference_in_changes_between_members_as_percent_of_their_mean_size": 7.0}, "PBEsol against r²SCAN": {"on_each_member's_sign": {"agree": 4, "disagree": 0, "too_close_to_tell": 1}, "on_each_pair's_order": {"agree": 9, "disagree": 0, "too_close_to_tell": 1}, "mean_difference": 0.038, "mean_absolute_difference_as_percent_of_the_mean_size": 12.7, "mean_absolute_difference_in_changes_between_members_as_percent_of_their_mean_size": 7.5}}}, {"quantity": "C 1s binding energy from the Fermi level, in eV", "methods_and_checks": ["Plane-wave PAW DFT in VASP 6.6.1, as the difference of total energies with and without a core hole, corrected on a surface for the hole's periodic images. Each functional takes the same structure, which r²SCAN+rVV10 in our DFT code relaxed, mostly from a learned potential's proposal. Each element's binding energies are tied to one measured line, so the functionals' agreement on their size shows little, and it's their changes between members that test them. The runs have a frozen core, and on our test molecules r²SCAN's 2p shifts of Al, Si, P and S were on average 6 to 7% larger than all-electron PySCF's, by up to 0.6 eV, and some metals' were off by as large a share or more. A small shift whose initial- and final-state parts nearly cancel can be off by a larger one. A member with unlike atoms of an element gives the sort that its note names. Unless the quantity names an element, that atom can be of another element from one member to the next, as the one that binds comes first. Outside metals each face has its own zero, its vacuum level, so a change of binding energy between faces includes that of their potentials, and spectra wouldn't show it as it stands. Members can differ in their site and coverage, and their own records have the known errors."], "members": [{"member": "bare Cu(111)", "note": "1s of C in MeNH2, bonded to 3 H and N; its sort is unchecked against measurements", "r²SCAN": 286.0, "RPBE": 285.99, "PBEsol": 285.87}, {"member": "bare Mo(110)", "note": "1s of C in MeNH2, bonded to 3 H and N; its sort is unchecked against measurements", "r²SCAN": 285.98, "RPBE": 285.94, "PBEsol": 285.84}, {"member": "bare Ru(0001)", "note": "1s of C in MeNH2, bonded to 3 H and N; its sort is unchecked against measurements", "r²SCAN": 285.7, "RPBE": 285.67, "PBEsol": 285.55}, {"member": "bare Rh(111)", "note": "1s of C in MeNH2, bonded to 3 H and N; its sort is unchecked against measurements", "r²SCAN": 285.73, "RPBE": 285.7, "PBEsol": 285.55}, {"member": "bare Ir(111)", "note": "1s of C in MeNH2, bonded to 3 H and N; its sort is unchecked against measurements", "r²SCAN": 285.58, "RPBE": 285.59, "PBEsol": 285.48}], "agreement": {"margin": 0.1, "all methods": {"on_each_member's_sign": {"agree": 5, "disagree": 0}, "on_each_pair's_order": {"agree": 6, "disagree": 0, "too_close_to_tell": 4}}, "RPBE against r²SCAN": {"on_each_member's_sign": {"agree": 5, "disagree": 0}, "on_each_pair's_order": {"agree": 7, "disagree": 0, "too_close_to_tell": 3}, "mean_difference": -0.02, "mean_absolute_difference_as_percent_of_the_mean_size": 0.0, "mean_absolute_difference_in_changes_between_members_as_percent_of_their_mean_size": 10.7}, "PBEsol against r²SCAN": {"on_each_member's_sign": {"agree": 5, "disagree": 0}, "on_each_pair's_order": {"agree": 6, "disagree": 0, "too_close_to_tell": 4}, "mean_difference": -0.14, "mean_absolute_difference_as_percent_of_the_mean_size": 0.0, "mean_absolute_difference_in_changes_between_members_as_percent_of_their_mean_size": 16.1}}}, {"quantity": "shift from free MeNH2's C bonded to 3 H and N, in eV", "methods_and_checks": ["Plane-wave PAW DFT in VASP 6.6.1, as the difference of total energies with and without a core hole, corrected on a surface for the hole's periodic images. Each functional takes the same structure, which r²SCAN+rVV10 in our DFT code relaxed, mostly from a learned potential's proposal. Each element's binding energies are tied to one measured line, so the functionals' agreement on their size shows little, and it's their changes between members that test them. The runs have a frozen core, and on our test molecules r²SCAN's 2p shifts of Al, Si, P and S were on average 6 to 7% larger than all-electron PySCF's, by up to 0.6 eV, and some metals' were off by as large a share or more. A small shift whose initial- and final-state parts nearly cancel can be off by a larger one. A member with unlike atoms of an element gives the sort that its note names. Unless the quantity names an element, that atom can be of another element from one member to the next, as the one that binds comes first. Outside metals each face has its own zero, its vacuum level, so a change of binding energy between faces includes that of their potentials, and spectra wouldn't show it as it stands. Members can differ in their site and coverage, and their own records have the known errors."], "members": [{"member": "bare Cu(111)", "note": "1s of C in MeNH2, bonded to 3 H and N; counted from free MeNH2's C bonded to 3 H and N; its sort is unchecked against measurements", "r²SCAN": -0.76, "RPBE": -0.97, "PBEsol": -0.82}, {"member": "bare Mo(110)", "note": "1s of C in MeNH2, bonded to 3 H and N; counted from free MeNH2's C bonded to 3 H and N; its sort is unchecked against measurements", "r²SCAN": -0.99, "RPBE": -1.18, "PBEsol": -1.03}, {"member": "bare Ru(0001)", "note": "1s of C in MeNH2, bonded to 3 H and N; counted from free MeNH2's C bonded to 3 H and N; its sort is unchecked against measurements", "r²SCAN": -0.86, "RPBE": -1.03, "PBEsol": -0.89}, {"member": "bare Rh(111)", "note": "1s of C in MeNH2, bonded to 3 H and N; counted from free MeNH2's C bonded to 3 H and N; its sort is unchecked against measurements", "r²SCAN": -0.74, "RPBE": -0.9, "PBEsol": -0.77}, {"member": "bare Ir(111)", "note": "1s of C in MeNH2, bonded to 3 H and N; counted from free MeNH2's C bonded to 3 H and N; its sort is unchecked against measurements", "r²SCAN": -0.46, "RPBE": -0.62, "PBEsol": -0.49}], "agreement": {"margin": 0.1, "all methods": {"on_each_member's_sign": {"agree": 5, "disagree": 0}, "on_each_pair's_order": {"agree": 8, "disagree": 0, "too_close_to_tell": 2}}, "RPBE against r²SCAN": {"on_each_member's_sign": {"agree": 5, "disagree": 0}, "on_each_pair's_order": {"agree": 8, "disagree": 0, "too_close_to_tell": 2}, "mean_difference": -0.178, "mean_absolute_difference_as_percent_of_the_mean_size": 23.4, "mean_absolute_difference_in_changes_between_members_as_percent_of_their_mean_size": 11.0}, "PBEsol against r²SCAN": {"on_each_member's_sign": {"agree": 5, "disagree": 0}, "on_each_pair's_order": {"agree": 8, "disagree": 0, "too_close_to_tell": 2}, "mean_difference": -0.038, "mean_absolute_difference_as_percent_of_the_mean_size": 5.0, "mean_absolute_difference_in_changes_between_members_as_percent_of_their_mean_size": 5.9}}}, {"quantity": "shift from the substrate's own line, of a surface atom that the species has changed, in eV", "methods_and_checks": ["Plane-wave PAW DFT in VASP 6.6.1, as the difference of total energies with and without a core hole, corrected on a surface for the hole's periodic images. Each functional takes the same structure, which r²SCAN+rVV10 in our DFT code relaxed, mostly from a learned potential's proposal. Each element's binding energies are tied to one measured line, so the functionals' agreement on their size shows little, and it's their changes between members that test them. The runs have a frozen core, and on our test molecules r²SCAN's 2p shifts of Al, Si, P and S were on average 6 to 7% larger than all-electron PySCF's, by up to 0.6 eV, and some metals' were off by as large a share or more. A small shift whose initial- and final-state parts nearly cancel can be off by a larger one. A member with unlike atoms of an element gives the sort that its note names. Unless the quantity names an element, that atom can be of another element from one member to the next, as the one that binds comes first. Outside metals each face has its own zero, its vacuum level, so a change of binding energy between faces includes that of their potentials, and spectra wouldn't show it as it stands. Members can differ in their site and coverage, and their own records have the known errors."], "members": [{"member": "bare Cu(111)", "note": "2p3/2 of surface Cu bonded to 9 Cu, and to N of the species; its sort is unchecked against measurements", "r²SCAN": -0.3, "RPBE": -0.29, "PBEsol": -0.28}, {"member": "bare Mo(110)", "note": "3d5/2 of surface Mo bonded to 10 Mo, and to N of the species; its sort is unchecked against measurements", "r²SCAN": -0.04, "RPBE": -0.08, "PBEsol": -0.08}, {"member": "bare Ru(0001)", "note": "3d5/2 of surface Ru bonded to 9 Ru, and to N of the species; its sort is unchecked against measurements", "r²SCAN": -0.15, "RPBE": -0.15, "PBEsol": -0.12}, {"member": "bare Rh(111)", "note": "3d5/2 of surface Rh bonded to 9 Rh, and to N of the species; its sort is unchecked against measurements", "r²SCAN": -0.02, "RPBE": -0.06, "PBEsol": -0.06}, {"member": "bare Ir(111)", "note": "4f7/2 of surface Ir bonded to 9 Ir, and to N of the species; its sort is unchecked against measurements", "r²SCAN": -0.08, "RPBE": -0.09, "PBEsol": -0.08}], "agreement": {"margin": 0.1, "all methods": {"on_each_member's_sign": {"agree": 2, "disagree": 0, "too_close_to_tell": 3}, "on_each_pair's_order": {"agree": 4, "disagree": 0, "too_close_to_tell": 6}}, "RPBE against r²SCAN": {"on_each_member's_sign": {"agree": 2, "disagree": 0, "too_close_to_tell": 3}, "on_each_pair's_order": {"agree": 4, "disagree": 0, "too_close_to_tell": 6}, "mean_difference": -0.016, "mean_absolute_difference_as_percent_of_the_mean_size": 16.9, "mean_absolute_difference_in_changes_between_members_as_percent_of_their_mean_size": 20.9}, "PBEsol against r²SCAN": {"on_each_member's_sign": {"agree": 2, "disagree": 0, "too_close_to_tell": 3}, "on_each_pair's_order": {"agree": 4, "disagree": 0, "too_close_to_tell": 6}, "mean_difference": -0.006, "mean_absolute_difference_as_percent_of_the_mean_size": 22.0, "mean_absolute_difference_in_changes_between_members_as_percent_of_their_mean_size": 29.9}}}]}